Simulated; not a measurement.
{"formula": "CaMg(SO4)2", "space_group": "P-3m1", "property": "elastic stiffness", "method": {"name": "r²SCAN, from the stresses under strains of about 1% with the atoms relaxed, at 0 K", "program": "dft", "known_error": "In our tests of r²SCAN on semiconductors and insulators without moments, the bulk modulus was typically 6% from the measured one (167 crystals), and the shear modulus 4%, mostly too high (57)."}, "notes": ["The constants are the independent ones, in Voigt's notation, with x along a and y in the plane of a and b.", "The first three moduli are a polycrystal's, as Hill's means of Reuss's and Voigt's bounds, and they give the sound speeds and the Debye temperature. The hydrostatic bulk modulus is a single crystal's, in the limit of zero pressure. The minimum conductivity is Cahill's estimate of what vibrations alone would carry in the same solid fully disordered, at high temperature, and isn't the crystal's.", "An elastically stable crystal can still have unstable vibrations.", "The remaining notes are on the crystal's structure and ground state.", "The gap in r²SCAN is typically 20 to 30% too narrow, by our tests."], "values": {"bulk_modulus_GPa": 82.2, "shear_modulus_GPa": 41.5, "young_modulus_GPa": 107, "poisson_ratio": 0.28, "elastically_stable": true, "elastic_constants_GPa": {"C11": 171, "C12": 77.6, "C13": 41.6, "C33": 108, "C44": 41.7, "C14": 18.8}, "density_g_per_cm3": 2.87, "hydrostatic_bulk_modulus_GPa": 78.6, "bulk_modulus_bounds_GPa": [78.6, 85.8], "shear_modulus_bounds_GPa": [37.6, 45.3], "universal_anisotropy_index": 1.1, "bulk_over_shear_modulus": 1.98, "young_moduli_along_x_y_z_GPa": [113, 113, 94.6], "linear_compressibilities_along_x_y_z_per_TPa": [2.85, 2.85, 7.03], "longitudinal_sound_speed_km_per_s": 6.92, "transverse_sound_speed_km_per_s": 3.8, "mean_sound_speed_km_per_s": 4.24, "debye_temperature_K": 545, "minimum_lattice_thermal_conductivity_W_per_m_K": 1.5}, "structure": {"cell": {"a": 5.087, "c": 6.614}, "sites": [["Ca", "1a", 0, 0, 0], ["Mg", "1b", 0, 0, 0.5], ["S", "2d", "1/3", "2/3", 0.2237], ["O", "2d", "1/3", "2/3", 0.0021], ["O", "6i", 0.1749, 0.8251, 0.2967]], "relaxed_in": "r²SCAN", "starting_structure": "a calculated one from the Alexandria database"}, "ground_state": {"method": "r²SCAN", "program": "dft", "energy_above_hull_meV_per_atom": 35, "magnetic_order": "none"}, "run_times": {"this_property": ["r²SCAN relaxation in a fixed cell for the elastic constants, 4 runs (12 atoms, 144 k-points, 6 steps): 11 to 13 s each on 16 vCPUs (AMD EPYC), summing to 47 s.", "r²SCAN relaxation in a fixed cell for the elastic constants (12 atoms, 144 k-points, 1 step): 7 s on 4 vCPUs (AMD EPYC).", "Together these used 13 vCPU-minutes."]}}